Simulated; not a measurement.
{"fragment": "SiH3SiH2", "formula": "Si2H5", "covered_by": "iPr-dad*, 1 in the cell, or 0.7 a nm²", "abbreviations": {"iPr-dad": "1,4-diisopropyl-1,4-diazabutadiene, C8H16N2"}, "face": "CoSi₂(111)", "about": "Part of a network of reactions for the thermal atomic layer deposition of CoSi2 on itself. The slab was cut from the crystal at rev-vdW-DF2's lattice (a = 5.349 Å), and is 10.7 Å thick, with its lowest 50% of atoms held and Si outermost. In rev-vdW-DF2 it had the lowest surface energy of 18 endings of 9 low-index faces that aren't polar, each in its smallest cell, at chemical potentials midway between those of the film's equilibria with its two neighbouring solids. In rev-vdW-DF2's tests of this slab with Cl, CO and an adatom, a finer k-mesh than the energies' moved an energy of adsorption by up to 0.02 eV (1.6%), a wider cell (where the site was the same) by 0.01 eV (1.2%), and more held layers by 0.09 eV (7.5%), where the percentages are of those energies' mean size.", "method": "Plane-wave PAW DFT in our DFT code. rev-vdW-DF2 made the structures and vibrations, from starts that learned potentials proposed, and r²SCAN+rVV10, optB88-vdW and RPBE are single points on those structures. optB88-vdW is close kin to rev-vdW-DF2, so their agreement shows little. RPBE has no dispersion, so it binds large fragments too weakly, to the slab and to each other. A star marks what is adsorbed. Energies are electronic, with no zero-point energy unless they say so. PET-MAD ran with D3 dispersion. The slab is Co48Si96, with its lowest 72 atoms held, in a cell of 1.49 nm² by 27.5 Å, with a dipole correction. Its k-mesh is 2×2 shifted for structures and 3×3 shifted for energies, which are extrapolated from a Gaussian smearing of 0.2 eV. Each energy had a search for lower electronic states. rev-vdW-DF2's also tested for a magnet, and the other methods have spin only where it found one. In a bond or a structure the slab's atoms are marked (s) and the layer's (l), and z is from the slab's highest atom under the layer alone. Atoms count as bonded within 1.22 times the sum of their covalent radii plus 0.1 Å, and hollows of different stacking aren't told apart. Wavenumbers are with the slab held still, so by the reduced mass the stretch of a bond to one of its atoms is too low, by up to about half where that atom is much the lighter. The layer is held still too, so the stretch of a heavy atom's bond to one of its light atoms can be several times too low. The layer's copies are spectators, and whatever the equation names is added to them. Every structure has that same count, which stay whole on the slab but are arranged anew, and its energy is taken against the layer alone, as its own search arranged it, which needn't be the lowest way. What is added can squeeze the spectators into the rest of a small cell, which can cost more than on a wide face at this coverage. Only a metal atom that is added, bare or in a complex, may bond to spectators, and not if one of its ligands is their like. Any other bond to one counts as another species, and so as another step. Whether such a layer would form, or last at a process's temperature, isn't tested here.", "the_layer_alone_in_rev-vdW-DF2": {"copies_by_their_bonds": {"N to 1 Co and 1 Si (×2)": 1}}, "known_errors": ["Against 9 binding energies of H, O and small molecules on Ru, Rh and Ir, derived from measurements, the mean absolute error was 0.33 eV (29% of the mean size) in rev-vdW-DF2, 0.49 (43%) in r²SCAN+rVV10, 0.33 (29%) in optB88-vdW and 0.29 (25%) in RPBE. In rev-vdW-DF2, all of them were too strong. RPBE's error is mostly that of NH₃ and two alkanes, which it binds too weakly or not at all. In rev-vdW-DF2, 7 differences between them of over 0.2 eV (0.61 on average) were 25% off, and 100% had the right sign. So rev-vdW-DF2 missed our pass mark (0.2 eV and 25%, with differences under 50% off and 85% right in sign). Trends between faces are barely tested. No measured case had a halogen, a precursor or a large ligand, or was on Mo or a compound.", "That check is of clean faces. Among spectators only two values were checked, water's binding among O on Ru and CO's barrier to burning among O on Rh (with 0.44 of a layer, against the measured 0.5), and the mean absolute error was 0.18 eV (20% of the mean size) in rev-vdW-DF2, 0.33 (37%) in r²SCAN+rVV10, 0.18 (21%) in optB88-vdW and 0.27 (30%) in RPBE. These are too few for a pass.", "A lower arrangement may exist. A fragment that is no step's reactant has seldom had such a start.", "Of 161 random states and tops on covered faces, a search twice as long from another seed found one lower by over 0.1 eV for 29 (18%), by 1.12 eV at most, and only a higher one for 25. It found one for 1 of the 2 that had none.", "In 14 random cases with no spin in the narrower cells, VASP's r²SCAN+rVV10 gave the saddles' heights over their two ends within 0.008 eV of this program's on average (1.0% of their mean size), and 0.04 eV at worst."], "search": "The learned potential PET-MAD relaxed 68 starts, and then 32 changes to the lowest. Some were set aside, as it broke up (3 starts). Another learned potential relaxed the lowest again. DFT relaxed 4 of the proposed structures.", "reaction": "2 SiH4(g) → SiH3SiH2* + 1.5 H2(g)", "its_energy_eV": {"covered": {"rev-vdW-DF2": -1.08, "r²SCAN+rVV10": -1.2, "optB88-vdW": -1.02, "RPBE": -0.31, "range": "0.89 eV, 99% of their mean size (0.18 eV without RPBE)", "signs": "agree"}, "clean": {"rev-vdW-DF2": -1.31, "r²SCAN+rVV10": -1.72, "optB88-vdW": -1.04, "RPBE": -0.53}}, "rise_from_the_clean_face_eV": {"rev-vdW-DF2": 0.23, "r²SCAN+rVV10": 0.52, "optB88-vdW": 0.02, "RPBE": 0.23, "range": "0.50 eV, 200% of their mean size (0.50 eV without RPBE)", "signs": "too near zero to tell"}, "in_rev-vdW-DF2": {"bonded": "Si to 1 Co and 2 Si", "bonded_on_the_clean_face": "Si to 1 Co and 1 Si (×2); H to 1 Co and 1 Si", "bonds_to_the_slab_Å": {"Si1–Co(s)": [2.36], "Si1–Si(s)": [2.84, 2.87]}, "own_bonds_Å": {"Si1–H2": 1.51, "Si1–H3": 1.52, "Si1–Si4": 2.38, "Si4–H5": 1.5, "Si4–H6": 1.5, "Si4–H7": 1.5}, "bader_charge_e": -0.06, "bader_charges_e": {"Si1": 1.32, "H2": -0.64, "H3": -0.64, "Si4": 1.86, "H5": -0.66, "H6": -0.65, "H7": -0.66}, "work_function_eV": {"the_layer_alone": 4.18, "with_it": 4.36}, "wavenumbers_cm-1": "43 61 107 117 148 229 353 399 457 486 672 682 828 871 898 908 2003 2024 2108 2124 2130", "to_the_nearest_spectators_Å": ["H3–H(l) 2.50"], "structure_Å": "Si1 0.00 0.00 1.77; H2 -0.52 1.27 2.40; H3 -0.95 -1.06 2.30; Si4 1.91 -0.51 3.09; H5 2.15 -1.99 3.16; H6 1.61 -0.04 4.48; H7 3.18 0.15 2.65; Co(s) 0.07 0.08 -0.58; Si(s) 1.19 -1.86 -0.07; Si(s) -2.17 0.07 -0.06; H(l) -0.52 -3.52 2.56"}, "notes": ["Some of the clean face's values are from a cell of another width."], "notes_on_the_results": {"doubts": ["SiH3SiH2* on the clean face is 0.34 eV higher in rev-vdW-DF2 in the lowest pose found with no bond past the usual limit."]}, "run_times": ["a search for a fragment's layers with the learned potential PET-MAD (274 atoms): 5,647 s on 16 vCPUs (AMD EPYC).", "anneals by molecular dynamics, and relaxations with a learned potential, and not DFT (170 atoms): 119 s on one shared H100.", "relaxations with a learned potential, and not DFT, 2 runs (170 to 177 atoms): 2 to 3 s each on one shared H100.", "rev-vdW-DF2 relaxation of a slab in our DFT code, 9 runs (170 to 177 atoms): 228 to 687 s each on 16 vCPUs (AMD EPYC, Intel Xeon).", "rev-vdW-DF2 single point on a slab in our DFT code, with a search for lower electronic states, 4 runs (170 to 177 atoms): 102 to 1,217 s each on 16 vCPUs (AMD EPYC, Intel Xeon).", "a search for a fragment's poses with the learned potential PET-MAD (151 atoms): 400 s on 16 vCPUs (Intel Xeon).", "a search for a fragment's poses among spectators with the learned potential PET-MAD (177 atoms): 562 s on 16 vCPUs (AMD EPYC).", "r²SCAN+rVV10 single point on a slab in our DFT code, with a search for lower electronic states, 2 runs (170 to 177 atoms): 453 to 762 s each on 16 vCPUs (Intel Xeon).", "optB88-vdW single point on a slab in our DFT code, with a search for lower electronic states, 2 runs (170 to 177 atoms): 130 to 133 s each on 16 vCPUs (AMD EPYC, Intel Xeon).", "RPBE single point on a slab in our DFT code, with a search for lower electronic states, 2 runs (170 to 177 atoms): 61 to 100 s each on 16 vCPUs (AMD EPYC).", "rev-vdW-DF2 force constants of an adsorbate by finite differences in our DFT code, 2 runs (177 atoms): 592 to 844 s each on 16 vCPUs (AMD EPYC, Intel Xeon)."]}